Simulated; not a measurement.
{"material": "Al0.67Sc0.33N with Mg on 4.17% of the cation sites and O on 4.17% of the anion sites, stress-free", "series": ["Wurtzites with 2 Mg on cation sites and 2 O on anion sites, in a cell of 48 formula units, stress-free: the host changes", "Al0.67Sc0.33N with n Mg on cation sites and n O on anion sites, in a cell of 48 formula units, stress-free: the number n changes", "Al0.67Sc0.33N with 2 X on cation sites and 2 O on anion sites, in a cell of 48 formula units, stress-free: the element X changes"], "method": "Plane-wave PAW DFT in our DFT code, with static nuclei, in a neutral periodic cell of 48 formula units, Al30Sc16Mg2N46O2. Structures were searched with the learned potential PET-MAD, which also proposed the steps, and relaxed on r²SCAN+rVV10's forces at the k-point (¼, ¼, ¼). Values in r²SCAN, PBEsol and LDA are each relaxed again in that functional, on its own lattice, and HSE06's are single points on the r²SCAN+rVV10 structures. Energies, gaps and charges are taken on four k-points that include Γ, after a search for lower electronic states, which also tries spin in the main method, and in the others if the gap is narrow. A gap is between the last filled and the first empty level there, a defect's included. The smooth cutoff is centred at 570 eV, or 510 eV in HSE06. The cell's size and c/a are free, and it keeps its hexagonal or cubic shape. The cations are in one fixed quasi-random arrangement. Coordinations are Hoppe's effective ones, with their weighted bond lengths. PET-MAD tried each compensating vacancy or guest anion on each site in turn, separately in each stress-free phase. The layered structure is the wurtzite's own cell, relaxed with each column's mean buckling held at zero, so it needn't be a minimum. Rock salt and zinc blende have a quasi-random arrangement of their own. Two cells' levels are lined up by the mean electrostatic potential at their N atoms. There is no vibrational, surface or interface energy.", "known_errors": ["The checks against measurements give mean differences, for r²SCAN+rVV10 unless another method is named. Our marks were set beforehand. A value's is in brackets, and changes between compositions or stresses have to be within 50% of their size, with 80% going the right way.", "The lattice constant a, against AlScN and GaScN films: 0.8% off on 13 values (mark 1%); the changes are 31% off; 9 of 9 go the right way. This met our marks.", "The ratio c/a, against AlScN, AlBN, GaScN and ZnMgO films: 0.9% off on 20 values (mark 1.5%); the changes are 33% off; 12 of 12 go the right way. This met our marks.", "The HSE06 gap, against AlScN, AlBN, AlYN and ZnMgO films: 12% off on 13 values (mark 10%); the changes are 39% off; 7 of 8 go the right way. This missed our marks.", "The dopant's share past which rock salt is lower than wurtzite, against where it first appears in films: 33% off on 4 values (mark 25%). This missed our marks. It's 49% against 35 to 40% in AlScN, 37% against 58% in ZnMgO, and 19% against 30% in AlCrN.", "Other dopants weren't checked, nor the effects of vacancies or strain.", "VASP's r²SCAN+rVV10 differs by 1% on 7 energies (of 339 meV per formula unit on average).", "In undoped crystals, on 33 energies (of 350 meV per formula unit on average), the differences from the RPA are 3% for r²SCAN+rVV10, 5% for r²SCAN, 9% for PBEsol, 6% for LDA and 4% for HSE06.", "A doped cell's stress-free phases are searched twice, the second time harder. So a lower form may remain.", "Another quasi-random arrangement of the dopants changed 36 energies between phases by 5% on average, and 27 meV per formula unit at most."], "energy_over_the_wurtzite_phase_meV_per_formula_unit": {"layered hexagonal (held flat)": {"r²SCAN+rVV10": 63.9, "r²SCAN": 73.9, "PBEsol": 32.4, "LDA": 22.9, "HSE06": 63.3, "methods_agree_on_the_sign": "yes"}, "rock salt": {"r²SCAN+rVV10": 92.3, "r²SCAN": 136.9, "PBEsol": 23.1, "LDA": -0.8, "HSE06": 103.5, "methods_agree_on_the_sign": "too close to tell"}, "zinc blende": {"r²SCAN+rVV10": 113.3, "r²SCAN": 111.4, "PBEsol": 108.4, "LDA": 113.7, "HSE06": 116.5, "methods_agree_on_the_sign": "yes"}}, "lowest_of_these": {"r²SCAN+rVV10": "wurtzite", "r²SCAN": "wurtzite", "PBEsol": "wurtzite", "LDA": "rock salt or wurtzite (within 2 meV)", "HSE06": "wurtzite"}, "changes": {"from": "AlN with Sc on 33.3% of the cation sites, stress-free", "the layered hexagonal (held flat) phase's energy over the wurtzite phase's, in meV per formula unit": {"r²SCAN+rVV10": -11.7, "r²SCAN": -12.4, "PBEsol": -8.3, "LDA": -8.1, "HSE06": -10.8, "methods_agree_on_the_sign": "yes"}, "the rock salt phase's energy over the wurtzite phase's, in meV per formula unit": {"r²SCAN+rVV10": -9.6, "r²SCAN": -10.5, "PBEsol": -3.3, "LDA": -4.1, "HSE06": -5.5, "methods_agree_on_the_sign": "yes"}, "the zinc blende phase's energy over the wurtzite phase's, in meV per formula unit": {"r²SCAN+rVV10": 9.7, "r²SCAN": 9.3, "PBEsol": 9.5, "LDA": 10.5, "HSE06": 9.6, "methods_agree_on_the_sign": "yes"}, "the wurtzite phase's gap, in eV": {"r²SCAN+rVV10": -0.13, "r²SCAN": -0.12, "PBEsol": -0.14, "LDA": -0.17, "HSE06": -0.14, "methods_agree_on_the_sign": "yes"}, "the wurtzite phase's last filled and first empty levels, in eV": {"HSE06": [0.12, -0.01]}}, "phases": {"wurtzite": {"search": "PET-MAD relaxed 171 starts, of which 171 kept this phase, and r²SCAN+rVV10 refined 18.", "r²SCAN+rVV10": {"a_A": 3.279, "c_A": 4.96, "c_over_a": 1.512, "mean_u": 0.3995, "least_and_most_buckling_of_a_column_A": [0.32, 0.61], "volume_per_cation_site_A3": 23.09, "by_element": {"Al": {"coordination": 4.0, "bond_A": 1.905, "bader_charge_e": 2.49}, "Sc": {"coordination": 4.0, "bond_A": 2.074, "bader_charge_e": 1.89}, "Mg": {"coordination": 4.0, "bond_A": 2.059, "bader_charge_e": 1.7}, "N": {"coordination": 3.8, "bond_A": 1.947, "bader_charge_e": -2.29}, "O": {"coordination": 3.8, "bond_A": 1.995, "bader_charge_e": -1.59}}}, "r²SCAN": {"a_A": 3.28, "c_A": 4.983}, "PBEsol": {"a_A": 3.288, "c_A": 4.931}, "LDA": {"a_A": 3.266, "c_A": 4.867}, "gap_eV": {"r²SCAN+rVV10": 3.57, "r²SCAN": 3.63, "PBEsol": 3.05, "LDA": 2.97, "HSE06": 4.44}, "lowest_sites_found": [{"what": "O", "bonded_sites": ["Mg", "Sc", "Sc", "Sc"], "nearest_dopant_A": 2.0}, {"what": "O", "bonded_sites": ["Al", "Al", "Mg", "Sc"], "nearest_dopant_A": 2.0}]}, "layered hexagonal (held flat)": {"r²SCAN+rVV10": {"a_A": 3.432, "c_A": 4.302, "c_over_a": 1.253, "mean_u": 0.5, "least_and_most_buckling_of_a_column_A": [0.0, 0.0], "volume_per_cation_site_A3": 21.94, "by_element": {"Al": {"coordination": 4.5, "bond_A": 1.972, "bader_charge_e": 2.51}, "Sc": {"coordination": 4.8, "bond_A": 2.107, "bader_charge_e": 1.88}, "Mg": {"coordination": 4.8, "bond_A": 2.098, "bader_charge_e": 1.71}, "N": {"coordination": 4.5, "bond_A": 2.013, "bader_charge_e": -2.3}, "O": {"coordination": 4.2, "bond_A": 2.05, "bader_charge_e": -1.61}}}, "r²SCAN": {"a_A": 3.437, "c_A": 4.31}, "PBEsol": {"a_A": 3.438, "c_A": 4.29}, "LDA": {"a_A": 3.411, "c_A": 4.248}, "gap_eV": {"r²SCAN+rVV10": 2.01, "r²SCAN": 2.03, "PBEsol": 1.61, "LDA": 1.56, "HSE06": 2.85}, "last_filled_and_first_empty_levels'_shifts_from_the_wurtzite_phase_eV": {"HSE06": [1.13, -0.47]}}, "rock salt": {"search": "PET-MAD relaxed 171 starts, of which 171 kept this phase, and r²SCAN+rVV10 refined 18.", "r²SCAN+rVV10": {"a_A": 4.223, "volume_per_cation_site_A3": 18.82, "by_element": {"Al": {"coordination": 5.8, "bond_A": 2.065, "bader_charge_e": 2.52}, "Sc": {"coordination": 5.9, "bond_A": 2.163, "bader_charge_e": 1.9}, "Mg": {"coordination": 5.9, "bond_A": 2.139, "bader_charge_e": 1.72}, "N": {"coordination": 5.8, "bond_A": 2.096, "bader_charge_e": -2.31}, "O": {"coordination": 5.3, "bond_A": 2.116, "bader_charge_e": -1.68}}}, "r²SCAN": {"a_A": 4.229}, "PBEsol": {"a_A": 4.221}, "LDA": {"a_A": 4.185}, "gap_eV": {"r²SCAN+rVV10": 1.83, "r²SCAN": 1.86, "PBEsol": 1.34, "LDA": 1.27, "HSE06": 2.63}, "last_filled_and_first_empty_levels'_shifts_from_the_wurtzite_phase_eV": {"HSE06": [0.95, -0.86]}, "lowest_sites_found": [{"what": "O", "bonded_sites": ["Al", "Al", "Al", "Al", "Mg", "Sc"], "nearest_dopant_A": 2.1}, {"what": "O", "bonded_sites": ["Al", "Al", "Al", "Mg", "Sc", "Sc"], "nearest_dopant_A": 2.1}]}, "zinc blende": {"search": "PET-MAD relaxed 171 starts, of which 171 kept this phase, and r²SCAN+rVV10 refined 17.", "r²SCAN+rVV10": {"a_A": 4.54, "volume_per_cation_site_A3": 23.39, "by_element": {"Al": {"coordination": 4.0, "bond_A": 1.909, "bader_charge_e": 2.48}, "Sc": {"coordination": 4.0, "bond_A": 2.069, "bader_charge_e": 1.87}, "Mg": {"coordination": 4.0, "bond_A": 2.049, "bader_charge_e": 1.69}, "N": {"coordination": 3.8, "bond_A": 1.952, "bader_charge_e": -2.27}, "O": {"coordination": 3.7, "bond_A": 1.992, "bader_charge_e": -1.59}}}, "r²SCAN": {"a_A": 4.547}, "PBEsol": {"a_A": 4.542}, "LDA": {"a_A": 4.504}, "gap_eV": {"r²SCAN+rVV10": 3.12, "r²SCAN": 3.14, "PBEsol": 2.67, "LDA": 2.67, "HSE06": 3.91}, "last_filled_and_first_empty_levels'_shifts_from_the_wurtzite_phase_eV": {"HSE06": [-0.17, -0.7]}, "lowest_sites_found": [{"what": "O", "bonded_sites": ["Al", "Mg", "Sc", "Sc"], "nearest_dopant_A": 2.0}, {"what": "O", "bonded_sites": ["Al", "Mg", "Sc", "Sc"], "nearest_dopant_A": 2.0}]}}, "r²SCAN+rVV10_structure_of_the_wurtzite_phase": {"cell_A": [[9.838, 0.0, 0.0], [0.0, 11.36, 0.0], [0.0, 0.0, 9.919]], "fractional_positions": {"Al": "0.9987 0.0105 0.0025; 0.1659 0.2427 0.0013; 0.9977 0.1595 0.2533; 0.9939 0.0064 0.5045; 0.1515 0.2537 0.5028; 0.9936 0.1670 0.7532; 0.1649 0.4120 0.7560; 0.1589 0.9254 0.2555; 0.9929 0.4973 0.5181; 0.9980 0.6704 0.7471; 0.1607 0.9225 0.7516; 0.3336 0.1698 0.2631; 0.5067 0.4082 0.2622; 0.5109 0.2478 0.5019; 0.3405 0.4952 0.0081; 0.5017 0.7463 0.9983; 0.5094 0.9207 0.2586; 0.5120 0.7510 0.5067; 0.5038 0.9123 0.7470; 0.8320 0.2459 0.0021; 0.6688 0.1611 0.2591; 0.6732 0.9974 0.5054; 0.8322 0.2449 0.5063; 0.6746 0.1603 0.7490; 0.6600 0.4976 0.0052; 0.8353 0.9215 0.2578; 0.6760 0.5041 0.4995; 0.8317 0.7510 0.5090; 0.6708 0.6734 0.7532; 0.8393 0.9224 0.7474", "Sc": "0.1613 0.4086 0.2356; 0.9950 0.4957 0.9725; 0.1634 0.7577 0.9983; 0.1577 0.7542 0.4933; 0.3345 0.9994 0.0042; 0.5024 0.2528 0.9998; 0.3360 0.9989 0.4844; 0.3289 0.1656 0.7335; 0.5053 0.4176 0.7383; 0.3394 0.6730 0.2417; 0.3293 0.4935 0.4858; 0.3328 0.6665 0.7462; 0.6697 0.9985 0.9955; 0.8307 0.4102 0.2454; 0.8313 0.7575 0.9903; 0.6680 0.6723 0.2477", "Mg": "0.9938 0.6722 0.2550; 0.8312 0.4077 0.7467", "N": "0.9968 0.0021 0.1953; 0.1653 0.2303 0.1944; 0.9944 0.1669 0.4443; 0.1413 0.4124 0.4435; 0.0009 0.0053 0.6943; 0.1457 0.2560 0.6935; 0.9987 0.1729 0.9462; 0.1818 0.4068 0.9567; 0.1657 0.7654 0.2104; 0.9826 0.6561 0.4646; 0.1485 0.9296 0.4436; 0.0079 0.5038 0.7147; 0.1552 0.7599 0.7087; 0.9985 0.6682 0.9377; 0.1547 0.9325 0.9426; 0.3378 0.0038 0.2263; 0.5026 0.2454 0.2144; 0.3305 0.1867 0.4591; 0.5210 0.4117 0.4578; 0.3343 0.9847 0.6978; 0.5169 0.2420 0.6938; 0.3260 0.1704 0.9430; 0.5000 0.4267 0.9453; 0.3463 0.4870 0.2084; 0.5044 0.7691 0.1868; 0.3476 0.6743 0.4580; 0.5205 0.9093 0.4482; 0.3210 0.4892 0.6941; 0.5150 0.7516 0.6959; 0.3407 0.6576 0.9650; 0.5000 0.9018 0.9360; 0.6693 0.0022 0.2073; 0.8330 0.2337 0.1955; 0.6697 0.1614 0.4500; 0.8320 0.4131 0.4635; 0.6687 0.9965 0.6992; 0.8323 0.2347 0.6930; 0.6762 0.1698 0.9388; 0.8137 0.4076 0.9611; 0.6547 0.4933 0.1968; 0.8320 0.7673 0.1958; 0.6714 0.6663 0.4582; 0.8362 0.9168 0.4530; 0.8327 0.7546 0.7052; 0.6565 0.6564 0.9439; 0.8489 0.9305 0.9350", "O": "0.9951 0.5051 0.1839; 0.6751 0.5187 0.6879"}}, "run_times": ["one phase's search with PET-MAD, and its r²SCAN+rVV10 relaxations in our DFT code, 6 runs (96 atoms): 716 to 3,185 s each on 8 vCPUs (Intel Xeon).", "one route's r²SCAN+rVV10 relaxations and elastic bands in our DFT code, with starts and steps from PET-MAD (96 atoms): 1,493 s on 8 vCPUs (Intel Xeon).", "r²SCAN+rVV10 single points in our DFT code, with a search for lower electronic states and Bader charges (96 atoms): 574 s on 8 vCPUs (AMD EPYC).", "the phases, bands and saddle relaxed again in r²SCAN, in our DFT code, with steps from PET-MAD (96 atoms): 459 s on 8 vCPUs (AMD EPYC).", "r²SCAN single points in our DFT code, with a search for lower electronic states (96 atoms): 299 s on 8 vCPUs (Intel Xeon).", "the phases, bands and saddle relaxed again in PBEsol, in our DFT code, with steps from PET-MAD (96 atoms): 607 s on 8 vCPUs (Intel Xeon).", "PBEsol single points in our DFT code, with a search for lower electronic states (96 atoms): 135 s on 8 vCPUs (Intel Xeon).", "the phases, bands and saddle relaxed again in LDA, in our DFT code, with steps from PET-MAD (96 atoms): 607 s on 8 vCPUs (Intel Xeon).", "LDA single points in our DFT code, with a search for lower electronic states (96 atoms): 124 s on 8 vCPUs (Intel Xeon).", "HSE06 single points in our DFT code, with a search for lower electronic states (96 atoms): 38 s on one H100."]}